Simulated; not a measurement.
{"material": "P4/mbm Nb₃Si₂(100) on Ccce AuSn₄(110)", "family": "joints between two conductors", "design": {"substrate": "AuSn4", "film": "Nb3Si2", "fit": 1}, "method": "One abrupt interface between two stoichiometric slabs in vacuum, at 0 K, with the film strained to the substrate. Indices are on the axes of each space group's standard setting. Each crystal was relaxed beforehand in r²SCAN+rVV10 in VASP. The learned potential PET-MAD ranked its faces and endings, and with D3 chose the arrangement, and but for magnetic metals and some other magnets set the film's thinning and inner displacements and each slab's far face, which DFT holds as they are. r²SCAN+rVV10 in our DFT code (PAW, 480 eV, dipole correction) relaxed up to 6 Å on each side of the interface, and the same atoms of each slab alone, for up to three pairs of endings. The values are those of the pair with the highest work of separation less the cost of its two cuts, which is the potential's less what the bare slabs gain in DFT.", "check_against_measurements": {"summary": "The works were compared with published values for 30 pairs. The 6 pairs of solid elements, whose values rest on estimated surface energies, were 0.27 J/m² off (root mean square), but the 24 of a metal on a carbide, nitride or boride, mostly measured as liquid drops and then raised by 28% (the median by which the solid metals' calculated surface energies exceed their liquids' measured surface tensions), were 1.3 J/m² too high on average, and their differences hardly beat predicting none (1.15 against 1.26 J/m²). The work functions of 41 faces, nearly all of elements, were 0.31 eV off, and 0.11 eV too low on average. Works between other compounds, and the distance, are unchecked. About a fifth of the library was added after this comparison: most of its magnets, ordered alloys and semimetals, every crystal of over 24 atoms, and those with Pr, Nd or a noble gas.", "properties": {"work of separation": {"bar": "missed, with an error in a change of 1.18 J/m², against a bar of 0.45 and 1.44 for predicting no change", "least_change_taken_as_resolved": "1.45 J/m²"}, "contact potential": {"bar": "missed, with an error in a change of 0.41 eV, against a bar of 0.30 and 0.82 for predicting no change", "least_change_taken_as_resolved": "0.45 eV"}}}, "warnings": ["Nothing tests how far the two crystals would react in time, or whether this interface could be grown. Other faces, endings or oxygen contents can give very different values."], "caution": "Some of these results are doubtful; see the notes after them.", "substrate": {"formula": "AuSn4", "space_group": "Ccce", "lattice_lengths_A": [6.533, 11.803, 6.516], "face": "(110)", "cells_in_the_ending": 1, "outer_planes_before_relaxing": "Sn, AuSn at 1.1 Å, Sn at 1.4 Å, Sn at 2.3 Å", "on_the_relaxed_bare_face": "each element's outermost atom lies at a depth of 0.0 Å for Sn and 1.2 Å for Au", "bare_work_function_eV": 4.26}, "film": {"formula": "Nb3Si2", "space_group": "P4/mbm", "lattice_lengths_A": [6.72, 6.72, 3.497], "face": "(100)", "cells_in_the_ending": 1, "outer_planes_before_relaxing": "Nb, NbSi at 1.0 Å, NbSi at 2.4 Å", "on_the_relaxed_bare_face": "each element's outermost atom lies at a depth of 0.0 Å for Nb and 0.4 Å for Si", "note": "The lattice lengths are the unstrained crystal's, and the bare levels the strained film's.", "bare_work_function_eV": 3.42}, "fit": "2 cells of Nb₃Si₂(100) on 1 of AuSn₄(110), with [010] along [001], in 43.9 Å² and 65 atoms; the film is strained by −3.0% and −3.6% in the plane and +2.7% along its normal", "values": {"work_of_separation_J_per_m2": 2.67, "shortest_distance_across_A": 2.62, "contact_potential_eV": -0.84}, "standard_errors": {"work_of_separation_J_per_m2": 0.02, "contact_potential_eV": 0.05, "shortest_distance_across_A": 0.06}, "definitions": {"work_of_separation_J_per_m2": "The energy to part the interface into two relaxed slabs, with the film still strained.", "shortest_distance_across_A": "The shortest distance between an atom of the substrate and one of the film.", "contact_potential_eV": "The film's work function less the substrate's, on the bare faces that join.", "standard_errors": "Rough allowances for tied endings, a field in a slab, charge in r²SCAN's bands or a semimetal's gap on the k-mesh. They aren't statistical, and leave out the method's own error."}, "search": ["the learned potential PET-MAD, with D3's dispersion, relaxed 108 placings of 9 pairs of endings, and has a work of separation of 2.83 J/m² for this one", "AuSn₄ ends, before relaxing and in one cell of its face, in Sn, AuSn at 1.1 Å, Sn at 1.4 Å, Sn at 2.3 Å", "Nb₃Si₂ ends, before relaxing and in one cell of its face, in Nb, NbSi at 1.0 Å, NbSi at 2.4 Å"], "other_endings": ["in the same DFT with AuSn₄ ending in AuSn, Sn at 0.4 Å, Sn at 1.4 Å, Sn at 1.9 Å, which ranks 0.01 J/m² behind: contact potential −0.94 eV and work of separation 2.67 J/m², with a bare work function of 4.36 eV for AuSn₄ and Si–Au nearest across (its joined cell's furthest atom, of Sn, moved 0.94 Å)", "in the same DFT with AuSn₄ ending in Sn, AuSn at 1.6 Å, Sn at 1.9 Å, Sn at 2.9 Å, which ranks 0.06 J/m² behind: contact potential −0.85 eV and work of separation 2.62 J/m², with a bare work function of 4.27 eV for AuSn₄ and Si–Sn nearest across (its joined cell's furthest atom, of Sn, moved 3.19 Å; less sure, for a rearranged joined cell and a slab that may have changed form)", "another pair of endings ties with the first, in this ranking or in the potential's alone, so its values could have come first"], "bonding": "shortest distance across 2.62 Å (Si–Sn, the film's atom first); contacts within 1.17 times their covalent radii and 0.7 Å of both atoms' shortest: Si–Sn 4.6 per nm² at 2.62–2.66 Å, Nb–Sn 25.0 per nm² at 2.85–3.36 Å, Nb–Au 4.6 per nm² at 2.85–3.31 Å", "structure": {"cell_A": [[6.516, 0.0, 0.0], [0.0, 6.745, 0.0], [0.0, 0.0, 40.32]], "symbols": "Sn Sn Au Sn Sn Sn Sn Au Sn Sn Sn Sn Au Sn Sn Sn Sn Au Sn Sn Sn Sn Au Sn Sn Si Nb Nb Si Nb Si Nb Nb Si Nb Si Nb Nb Si Nb Si Nb Nb Si Nb Si Nb Nb Si Nb Si Nb Nb Si Nb Si Nb Nb Si Nb Si Nb Nb Si Nb", "substrate_atoms": 25, "positions_from_the_learned_potential_A": [[1.53, 2.94, 6.62], [5.1, 2.97, 7.45], [3.19, 1.02, 7.83], [5.34, 5.98, 7.67], [1.94, 5.39, 8.37], [0.95, 1.97, 9.38], [4.46, 1.52, 10.31], [6.49, 6.22, 10.35], [4.21, 4.5, 10.31], [1.08, 3.95, 11.57], [2.18, 0.42, 12.03], [5.43, 6.61, 13.02], [3.26, 4.75, 13.21], [5.43, 2.88, 13.39], [2.18, 2.33, 14.38], [1.19, 5.7, 14.93], [4.55, 5.25, 16.37], [6.51, 3.26, 15.89], [4.31, 1.57, 16.45], [0.91, 0.92, 17.32], [2.03, 4.1, 17.65], [5.66, 2.54, 19.33], [3.01, 1.91, 18.94], [6.04, 5.61, 19.03], [3.26, 5.91, 19.78], [5.32, 4.18, 33.7], [3.51, 5.87, 33.13], [0.04, 5.87, 32.16], [1.99, 4.18, 32.04], [4.47, 4.18, 31.06], [0.42, 4.18, 30.21], [2.35, 5.87, 29.89], [5.63, 5.87, 28.78], [3.66, 4.19, 28.52], [1.21, 4.18, 27.64], [5.28, 4.17, 26.76], [3.32, 5.86, 26.49], [0.06, 5.86, 25.39], [2.02, 4.21, 25.08], [4.47, 4.19, 24.21], [0.43, 4.25, 23.3], [2.4, 5.87, 22.99], [5.5, 5.87, 22.01], [3.68, 3.97, 21.59], [1.26, 4.05, 20.7], [5.32, 0.81, 33.7], [3.51, 2.5, 33.13], [0.04, 2.5, 32.16], [1.99, 0.81, 32.04], [4.47, 0.81, 31.06], [0.42, 0.81, 30.21], [2.35, 2.5, 29.89], [5.63, 2.5, 28.78], [3.66, 0.82, 28.52], [1.21, 0.81, 27.64], [5.28, 0.8, 26.76], [3.32, 2.49, 26.49], [0.08, 2.49, 25.38], [2.02, 0.77, 25.08], [4.46, 0.79, 24.22], [0.41, 0.72, 23.34], [2.31, 2.48, 23.17], [5.63, 2.47, 22.2], [3.64, 1.03, 21.58], [1.08, 0.8, 20.75]], "relaxed_positions_A": [[1.53, 2.94, 6.62], [5.1, 2.97, 7.45], [3.19, 1.02, 7.83], [5.34, 5.98, 7.67], [1.94, 5.39, 8.37], [0.95, 1.97, 9.38], [4.46, 1.52, 10.31], [6.49, 6.22, 10.35], [4.21, 4.5, 10.31], [1.08, 3.95, 11.57], [2.18, 0.42, 12.03], [5.43, 6.61, 13.02], [3.26, 4.75, 13.21], [5.43, 2.88, 13.39], [2.18, 2.33, 14.38], [1.18, 5.72, 14.95], [4.51, 5.26, 16.34], [6.53, 3.26, 15.89], [4.28, 1.57, 16.41], [0.81, 0.93, 17.43], [2.02, 4.1, 17.69], [5.58, 2.52, 19.42], [2.97, 1.87, 18.92], [6.02, 5.56, 19.07], [3.26, 5.88, 19.82], [5.33, 4.17, 33.77], [3.51, 5.86, 33.2], [0.05, 5.86, 32.24], [2.0, 4.17, 32.11], [4.47, 4.17, 31.13], [0.42, 4.17, 30.28], [2.35, 5.86, 29.96], [5.63, 5.86, 28.86], [3.66, 4.18, 28.59], [1.22, 4.17, 27.71], [5.29, 4.16, 26.84], [3.33, 5.85, 26.56], [0.07, 5.85, 25.45], [2.03, 4.18, 25.14], [4.48, 4.18, 24.26], [0.44, 4.23, 23.35], [2.4, 5.86, 23.09], [5.52, 5.86, 22.08], [3.69, 3.97, 21.62], [1.27, 4.04, 20.75], [5.33, 0.8, 33.77], [3.51, 2.49, 33.2], [0.05, 2.49, 32.24], [2.0, 0.8, 32.11], [4.47, 0.8, 31.13], [0.42, 0.8, 30.28], [2.35, 2.49, 29.96], [5.63, 2.49, 28.86], [3.66, 0.81, 28.59], [1.22, 0.8, 27.71], [5.29, 0.79, 26.84], [3.33, 2.48, 26.56], [0.08, 2.48, 25.44], [2.03, 0.77, 25.15], [4.48, 0.78, 24.27], [0.43, 0.72, 23.39], [2.33, 2.48, 23.21], [5.63, 2.46, 22.26], [3.65, 1.02, 21.6], [1.07, 0.81, 20.77]], "largest_force_eV_per_A": 0.041}, "notes_on_the_results": {"warnings": ["In the joined cell, through much of the slab of AuSn₄, some distances between neighbours have changed by about 0.4 Å beyond any strain, so it may no longer have the structure that is named."]}, "run_times": ["structure search with the learned potential PET-MAD and D3 (65 atoms): 497 s on 16 vCPUs (AMD EPYC).", "r²SCAN+rVV10 relaxation of a slab in our DFT code, 7 runs (25 to 65 atoms): 82 to 281 s each on 16 vCPUs (AMD EPYC, Intel Xeon).", "r²SCAN+rVV10 single point of a slab in our DFT code, 7 runs (25 to 65 atoms): 31 to 166 s each on 16 vCPUs (AMD EPYC, Intel Xeon)."]}